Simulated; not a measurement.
{"formula": "FeI2", "space_group": "C2/m", "property": "the band gap in LAK, TASK, mTASK or HLE17, semilocal stand-ins for a hybrid", "method": {"name": "a meta-GGA made for gaps, starting from the crystal as relaxed in r²SCAN+U+rVV10 (U = 2.5 eV on Fe)", "program": "VASP 6.6.1", "settings": {"functional": "TASK"}, "run_in": "TASK", "in_general": "Each meta-GGA is self-consistent on the ground state's structure and magnetic order, without spin–orbit coupling. In our tests against measured gaps, mean errors for s–p semiconductors and wide-gap insulators were: TASK +0.1 and −0.5 eV, mTASK +0.4 and +0.5, LAK −0.2 and −2.4, HLE17 −0.3 and −1.7, and r²SCAN −0.6 and −2.5. All were low for oxides with empty d shells, and TASK averaged −0.7 in oxides and fluorides. VASP gives the levels, and our own scripts find the band edges. Any check in GPAW calls Libxc through a wrapper of our own for LAK and HLE17, and makes some of its PAW files afresh."}, "structure": {"cell": {"a": 7.097, "b": 4.024, "c": 6.782, "beta": 90.2}, "sites": [["Fe", "2a", 0, 0, 0], ["I", "4i", 0.3333, 0, 0.7599]], "relaxed_in": "r²SCAN+U+rVV10 (U = 2.5 eV on Fe)", "starting_structure": "a calculated one from the Materials Project"}, "values": {"band_gap_in_TASK_in_eV": 0.77, "excess_of_the_least_direct_gap_over_the_band_gap_in_TASK_in_eV": 0.03}, "notes_on_the_results": {"notes": ["Band gap in TASK, by VASP, on the structure and in the magnetic order that r²SCAN+U+rVV10 gave: 0.77 eV, indirect. The least direct gap is 0.80 eV. That is in the zone of the magnetic cell, which is twice as large as the crystal's primitive cell and folds its bands. It has no U, but was started by a run in r²SCAN with one, in the ground state's filling of the d orbitals, and kept that filling.", "Band gap in r²SCAN+U+rVV10 itself, by our DFT code in the ground state: 1.92 eV, indirect.", "Moments within atomic spheres in TASK: Fe 3.68 μB (r²SCAN+U+rVV10 has 3.65)."]}, "run_times": {"this_calculation": ["VASP, TASK ground state and band-edge search, including its r²SCAN+U start (6 atoms, 48 k-points, spin-polarised): 12 min on 16 vCPUs (AMD EPYC)."]}}